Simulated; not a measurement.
{"title": "CH₃Cl breaking its C–Cl bond, on bare amorphous InGaZnO₄", "sort": "an etchant's dissociation", "process": "chemical etching, by neutral molecules or atoms in a vacuum, with no ions, light or solvent", "equation": "the surface + CH₃Cl(g) → CH₃ (on 1 O) + Cl (on 2 Zn)", "notation": "A star marks an atom that is bound to the rest of the solid, a dot a dangling bond, and (g) one molecule or atom in the gas.", "surface": "bare amorphous InGaZnO₄.", "molecules": ["CH₃Cl, chloromethane"], "series": [{"series": "A molecule breaks one of its bonds on a bare surface (the surface: bare amorphous InGaZnO₄)", "what_changes": "the etchant", "here": "CH₃Cl"}, {"series": "A molecule breaks one of its bonds on a bare surface (the etchant: CH₃Cl)", "what_changes": "the surface and its site", "here": "bare amorphous InGaZnO₄"}], "method": {"slab": "The slab was cut from a glass that the learned potential PET-MAD-S 1.6 quenched from the melt, and that r²SCAN+rVV10 relaxed to zero stress. Its lower part is held, and carries three split water molecules. That potential placed the water, and annealed the slab, and r²SCAN+rVV10 then chose among several forms. For this record DFT relaxed all but the 49 held atoms of the slab's 93 (Ga₁₂In₁₂Zn₁₂H₆O₅₁), in a periodic cell of 10.83 by 10.76 Å at 88° (1.16 nm²) that is 27.5 Å high.", "dft": "Plane-wave PAW DFT in our DFT code, with a cutoff of 540 eV (around which the plane waves fade out), the Γ point alone, Gaussian smearing of 0.01 eV and a dipole correction. Each gas is one molecule in a box, at the same cutoff. Structures were converged on r²SCAN+rVV10's own forces, to 0.03 eV/Å unless a doubt says otherwise, by our optimiser, in which a learned potential only chooses the next point. Each energy is then a single point with a search for lower electronic states, magnetic ones included. The values in HSE06-D3(BJ), rev-vdW-DF2, RPBE and ωB97M-V are such single points on r²SCAN+rVV10's structures, and not those methods' own minima or saddles. RPBE has no dispersion term, so can put a state that dispersion binds, as it does a large adsorbed molecule, far too high. VASP 6.6.1 repeated r²SCAN+rVV10's single points, with its own PAW datasets and a cutoff of 600 eV.", "search": "Paths were searched with the potential PET-MAD (PET-MAD-S 1.6, learned from r²SCAN without spin), with D3(BJ) added. From 16 choices of reacting atoms it relaxed 112 poses with the bonds half made, tried to climb from 16 of them to saddles, and drove the bonds from 10 other starts, and found 23 paths, repeats included. The choices were of these sorts: with Cl drawn to In and C to O; with Cl drawn to Ga and C to O; with Cl drawn to Zn and C to O. 4 of the lowest paths were then tried in DFT. The record gives one that runs downhill from the gas if there is one, and otherwise the lowest, preferring those without side reactions. Each saddle has a negative curvature in DFT, and was followed down on both sides. A lower path, or another reaction altogether, may exist. Any barrier between the gas and the path's start wasn't searched for in DFT. Beside those counts, a second search from 40 new starts, with another learned potential, offered DFT one further path. The lowest product was sought from poses of the whole gas, and then by 628 relaxations in another learned potential, with the fragments set down at random sites or as in like cases' products. DFT relaxed 4 of the forms that those searches gave. The times that are listed leave out those searches' runs on the potentials.", "zero_point_terms": "They are harmonic, from the vibrations of 13 atoms at and around the reacting bonds, with all the others held.", "warnings": "The optimiser's points go through the program's interface for dynamics, which can warn of a trajectory's energy whenever the search jumps to an unrelated structure. A real change of electronic state at a given structure shows against its single point, and is then listed as a doubt."}, "known_errors": ["This sort of step hasn't been checked against measurements. Where 17 saddles from the same search were set against experiments, mostly for small molecules on silicon and metals, r²SCAN+rVV10's energy from the gas was off by 0.38 eV on average (70% of their mean size), and too low in 16.", "In a random 44 steps with a whole barrier, a harder search from another seed moved that by a mean 0.04 eV (3%), and lowered no highest saddle by over 0.05 eV, but in two it found only a barrier 0.3 or 0.5 eV (5 or 48%) higher. Of eight with a partial or stray path, it lowered one by 1.05 eV (75% of those barriers' mean). Of 11 with no barrier, it gave a saddle in one. ", "Energies are electronic ones, extrapolated to no smearing, with no zero-point, thermal or entropy terms and no spin–orbit coupling. They hold for this slab and coverage, and the slab's size wasn't varied for this case.", "The usual search tries only some starts, at nearby pairs of sites, so for a dissociation it can miss a much easier route, such as an attack from another side or by a farther atom."], "doubts": ["This is one patch of 1.2 nm² of one glass, whose sites differ from each other and from other patches'."], "reacting_bonds": {"mechanism_searched": "One C–Cl bond parts. The halves were drawn towards open atoms of the surface, but are free to end anywhere, or to part further.", "site_and_mechanism": "with Cl drawn to Ga and C to O", "bonds_to_break": ["Cl98–C94"], "pairs_that_the_search_drew_together": ["Ga70–Cl98", "O82–C94"]}, "outcome": "One saddle was found on the path.", "values": [{"quantity": "barrier", "definition": "The energy of the saddle less that of the path's start.", "eV": {"r²SCAN+rVV10": 0.55, "HSE06-D3(BJ)": 0.69, "rev-vdW-DF2": 0.56, "RPBE": 0.72, "ωB97M-V": 0.7, "r²SCAN+rVV10 in VASP": 0.56}, "agreement": "The slab's 4 methods with dispersion span 0.15 eV, or 27% of r²SCAN+rVV10's value.", "zero_point_term_to_add_eV": {"r²SCAN+rVV10": -0.01}}, {"quantity": "saddle's energy from the gas", "definition": "The energy of the saddle less that of the reactants apart. It's negative where the saddle lies below the gas's level.", "eV": {"r²SCAN+rVV10": -0.46, "HSE06-D3(BJ)": -0.29, "rev-vdW-DF2": -0.28, "RPBE": 0.42, "ωB97M-V": -0.27, "r²SCAN+rVV10 in VASP": -0.46}, "agreement": "The slab's 4 methods with dispersion agree on the sign, and span 0.19 eV, or 41% of r²SCAN+rVV10's value. RPBE, without dispersion, has the opposite sign to r²SCAN+rVV10.", "zero_point_term_to_add_eV": {"r²SCAN+rVV10": 0.02}}, {"quantity": "reverse barrier", "definition": "The energy of the saddle less that of the path's end.", "eV": {"r²SCAN+rVV10": 1.89, "HSE06-D3(BJ)": 2.09, "rev-vdW-DF2": 1.74, "RPBE": 1.83, "ωB97M-V": 2.15, "r²SCAN+rVV10 in VASP": 1.89}, "agreement": "The slab's 4 methods with dispersion span 0.41 eV, or 22% of r²SCAN+rVV10's value.", "zero_point_term_to_add_eV": {"r²SCAN+rVV10": -0.05}}, {"quantity": "adsorption energy", "definition": "The energy of the path's start less that of the reactants apart. It's negative where the gas binds, before it reacts. Only places near the reacting sites were searched.", "eV": {"r²SCAN+rVV10": -1.01, "HSE06-D3(BJ)": -0.98, "rev-vdW-DF2": -0.84, "RPBE": -0.3, "ωB97M-V": -0.98, "r²SCAN+rVV10 in VASP": -1.02}, "agreement": "The slab's 4 methods with dispersion agree on the sign, and span 0.17 eV, or 17% of r²SCAN+rVV10's value. RPBE, without dispersion, has the same sign as r²SCAN+rVV10.", "zero_point_term_to_add_eV": {"r²SCAN+rVV10": 0.03}}, {"quantity": "reaction energy", "definition": "The energy of the path's end less that of the reactants apart. It's negative where the step releases energy. The product is the minimum in which this path ends, and may not be the lowest.", "eV": {"r²SCAN+rVV10": -2.35, "HSE06-D3(BJ)": -2.38, "rev-vdW-DF2": -2.02, "RPBE": -1.41, "ωB97M-V": -2.43, "r²SCAN+rVV10 in VASP": -2.35}, "agreement": "The slab's 4 methods with dispersion agree on the sign, and span 0.41 eV, or 17% of r²SCAN+rVV10's value. RPBE, without dispersion, has the same sign as r²SCAN+rVV10.", "zero_point_term_to_add_eV": {"r²SCAN+rVV10": 0.08}}], "rate_constants": {"about": "log₁₀ of rates in s⁻¹ over one saddle at one site, by harmonic transition-state theory. Each takes its method's energies, and r²SCAN+rVV10's quantum vibrations of the atoms that the zero-point terms cover, with those under 50 cm⁻¹ raised to that. The spread is that of the methods with dispersion. It isn't the whole error, since tunnelling, other paths, anharmonic motion and the other atoms' entropy are left out. None is given where a barrier is too low for the theory, or from a molecule that the method binds by under 3kT. They haven't been checked against measurements, and aren't rates of growth or etching.", "tables": [{"of": "From the gas over the saddle. It's for a free site and an ideal gas at 1 Torr, and holds while adsorbed molecules mostly desorb again. None is given where they would mostly fill the site.", "rates": [{"celsius": 250, "log10_per_second": {"r²SCAN+rVV10": null, "HSE06-D3(BJ)": 4.2, "rev-vdW-DF2": 4.1, "RPBE": -2.7, "ωB97M-V": 4.0}}, {"celsius": 600, "log10_per_second": {"r²SCAN+rVV10": 4.5, "HSE06-D3(BJ)": 3.5, "rev-vdW-DF2": 3.4, "RPBE": -0.6, "ωB97M-V": 3.4}, "spread_in_decades": 1.1}]}, {"of": "From the path's start over the saddle. The molecule can desorb instead, so this doesn't rank gases by how readily they react.", "rates": [{"celsius": 25, "log10_per_second": {"r²SCAN+rVV10": 2.9, "HSE06-D3(BJ)": 0.5, "rev-vdW-DF2": 2.7, "RPBE": 0.0, "ωB97M-V": 0.3}, "spread_in_decades": 2.6}, {"celsius": 250, "log10_per_second": {"r²SCAN+rVV10": 6.8, "HSE06-D3(BJ)": 5.5, "rev-vdW-DF2": 6.7, "RPBE": 5.2, "ωB97M-V": 5.4}, "spread_in_decades": 1.4}, {"celsius": 600, "log10_per_second": {"r²SCAN+rVV10": 9.0, "HSE06-D3(BJ)": 8.2, "rev-vdW-DF2": 8.9, "RPBE": 8.0, "ωB97M-V": 8.1}, "spread_in_decades": 0.9}]}, {"of": "Backwards from the path's end over the saddle.", "rates": [{"celsius": 25, "log10_per_second": {"r²SCAN+rVV10": -18.3, "HSE06-D3(BJ)": -21.7, "rev-vdW-DF2": -15.7, "RPBE": -17.2, "ωB97M-V": -22.8}, "spread_in_decades": 7.1}, {"celsius": 250, "log10_per_second": {"r²SCAN+rVV10": -4.8, "HSE06-D3(BJ)": -6.8, "rev-vdW-DF2": -3.3, "RPBE": -4.2, "ωB97M-V": -7.4}, "spread_in_decades": 4.1}, {"celsius": 600, "log10_per_second": {"r²SCAN+rVV10": 2.4, "HSE06-D3(BJ)": 1.3, "rev-vdW-DF2": 3.3, "RPBE": 2.8, "ωB97M-V": 0.9}, "spread_in_decades": 2.4}]}]}, "notes": ["A separate search over sites and conformers found no product of this equation alone that lies more than 0.05 eV below this path's."], "states": {"about": "All of these are r²SCAN+rVV10's, unless a key names another method. An atom's number is its place in the cell, and a bonded neighbour is any atom within about 1.3 times the sum of the covalent radii, which at a saddle can be a mere contact. Energies count from the surface before the step, with any arriving gas far away. An imaginary wavenumber is from DFT's curvature along a direction that the optimiser's model gave, so its size is a lower limit. Stiff vibrations are the harmonic ones above 1300 cm⁻¹, of the atoms around the reacting bonds alone. A slab's gap and edges are those of the whole thin slab at its k-points, surface states and underside included, so they aren't the material's own. Where a molecule has no bound empty level, its LUMO is a state of its box. The dipole is the whole cell's, and is positive where its positive end is on top.", "in_order": [{"state": "the surface before the step", "is": "a minimum", "bonded_neighbours_Å": {"Ga70": "O77 1.81, O79 1.85, O74 1.85, O56 1.88", "O82": "Ga84 1.78, In63 2.00"}, "bader_charges_e": {"Ga70": 1.97, "O82": -1.18}, "gap_eV": {"r²SCAN+rVV10": 1.96, "HSE06-D3(BJ)": 3.04}, "band_edges_from_the_vacuum_eV": {"r²SCAN+rVV10": {"highest_filled": -7.24, "lowest_empty": -5.28}, "HSE06-D3(BJ)": {"highest_filled": -8.02, "lowest_empty": -4.99}}, "dipole_e_Å": -1.18}, {"state": "the arriving gas", "is": "a molecule of CH₃Cl", "lengths_Å": {"Cl98–C94": 1.78}, "stiff_vibrations_per_cm": [1375, 1478, 1479, 3071, 3168, 3169], "bonded_neighbours_Å": {"C94": "H97 1.09, H96 1.09, H95 1.09, Cl98 1.78", "Cl98": "C94 1.78"}, "bader_charges_e": {"C94": 0.17, "Cl98": -0.3}, "homo_lumo_gap_eV": {"r²SCAN+rVV10": 7.02, "HSE06-D3(BJ)": 7.53}}, {"state": "the path's start", "is": "a minimum", "energy_eV": -1.01, "lengths_Å": {"Cl98–C94": 1.82, "Ga70–Cl98": 4.94, "O82–C94": 3.13}, "stiff_vibrations_per_cm": [1359, 1463, 1484, 3058, 3176, 3195], "bonded_neighbours_Å": {"Ga70": "O77 1.81, O74 1.85, O79 1.85, O56 1.88", "O82": "Ga84 1.78, In63 2.02", "C94": "H97 1.08, H95 1.08, H96 1.09, Cl98 1.82", "Cl98": "C94 1.82, Zn62 2.42"}, "bader_charges_e": {"Ga70": 1.96, "O82": -1.21, "C94": 0.11, "Cl98": -0.3, "sum over the atoms from the gas": 0.08}, "gap_eV": {"r²SCAN+rVV10": 2.07, "HSE06-D3(BJ)": 3.2}, "dipole_e_Å": -0.74, "other_bonds_since_the_reactants": "Zn62–Cl98 formed"}, {"state": "the saddle", "is": "a saddle", "energy_eV": -0.46, "lengths_Å": {"Cl98–C94": 2.26, "Ga70–Cl98": 4.85, "O82–C94": 2.11}, "imaginary_wavenumber_per_cm": 417, "stiff_vibrations_per_cm": [1376, 1415, 3117, 3310, 3341], "bonded_neighbours_Å": {"Ga70": "O77 1.80, O74 1.84, O79 1.86, O56 1.87", "O82": "Ga84 1.81, In63 2.06", "C94": "H96 1.07, H95 1.08, H97 1.08", "Cl98": "Zn62 2.30"}, "bader_charges_e": {"Ga70": 1.96, "O82": -1.15, "C94": 0.1, "Cl98": -0.49, "sum over the atoms from the gas": -0.03}, "gap_eV": {"r²SCAN+rVV10": 2.04, "HSE06-D3(BJ)": 3.18}, "dipole_e_Å": -0.98, "other_bonds_since_the_reactants": "Zn62–Cl98 formed"}, {"state": "the path's end", "is": "a minimum", "energy_eV": -2.35, "lengths_Å": {"Cl98–C94": 4.07, "Ga70–Cl98": 5.24, "O82–C94": 1.44}, "stiff_vibrations_per_cm": [1467, 1489, 1500, 3024, 3110, 3116], "bonded_neighbours_Å": {"Ga70": "O77 1.81, O74 1.84, O79 1.86, O56 1.87", "O82": "C94 1.44, Ga84 1.88, In63 2.12", "C94": "H95 1.09, H97 1.09, H96 1.09, O82 1.44", "Cl98": "Zn62 2.31, Zn73 2.40"}, "bader_charges_e": {"Ga70": 1.96, "O82": -1.22, "C94": 0.5, "Cl98": -0.64, "sum over the atoms from the gas": -0.04}, "gap_eV": {"r²SCAN+rVV10": 1.8, "HSE06-D3(BJ)": 2.95}, "dipole_e_Å": -0.88, "other_bonds_since_the_reactants": "Zn62–Cl98 and Zn73–Cl98 formed"}]}, "structures": {"about": "Positions in Å of the reacting groups and the atoms that hold them, with the vacuum along +z. The minima and saddles are r²SCAN+rVV10's. The slab is periodic in its plane, so two bonded atoms may be printed a cell apart.", "the path's start": "O56 9.03 3.42 13.30; Zn62 9.04 0.10 15.63; In63 12.80 3.10 16.19; Ga70 8.28 3.39 15.03; Zn73 11.31 -2.68 15.82; O74 9.37 1.95 15.39; O77 6.54 2.89 14.93; O79 8.85 4.95 15.85; O82 11.31 3.82 17.34; Ga84 10.74 5.04 16.17; C94 10.14 1.18 18.53; H95 11.11 0.95 18.96; H96 10.21 1.85 17.68; H97 9.45 1.54 19.29; Cl98 9.46 -0.41 17.96", "the saddle": "O56 9.05 3.45 13.27; Zn62 8.99 0.03 15.79; In63 12.85 3.11 16.11; Ga70 8.26 3.38 14.97; Zn73 11.26 -2.65 15.88; O74 9.27 1.86 15.25; O77 6.53 2.88 14.91; O79 8.86 4.89 15.87; O82 11.38 3.82 17.36; Ga84 10.74 5.03 16.18; C94 10.52 1.96 17.90; H95 11.44 1.69 18.38; H96 10.39 1.91 16.84; H97 9.75 2.41 18.50; Cl98 9.71 -0.15 17.96", "the path's end": "O56 9.02 3.42 13.29; Zn62 9.10 0.09 15.81; In63 12.84 3.01 16.03; Ga70 8.28 3.38 15.01; Zn73 11.17 -2.34 16.25; O74 9.37 1.95 15.39; O77 6.54 2.88 14.94; O79 8.88 4.94 15.83; O82 11.38 3.93 17.26; Ga84 10.75 5.15 15.98; C94 10.53 3.32 18.25; H95 11.16 2.89 19.02; H96 9.92 2.54 17.79; H97 9.89 4.08 18.69; Cl98 10.17 -0.70 17.70"}, "run_times": ["search for the step's paths with the learned potential PET-MAD and D3(BJ) (98 atoms): 620 s on 16 vCPUs (AMD EPYC).", "starts for a second search with the learned potential PET-MAD and D3(BJ) (98 atoms): 233 s on 8 vCPUs (AMD EPYC).", "searches for saddles and their ends with a learned potential, and not DFT (98 atoms): 61 s on one shared H100.", "single points on a second search's paths with the learned potential PET-MAD and D3(BJ) (98 atoms): 40 s on 4 vCPUs (Intel Xeon).", "r²SCAN+rVV10 relaxation in our DFT code, with the learned potential PET-MAD choosing the steps, 8 runs (93 to 98 atoms): 37 to 189 s each on 16 vCPUs (AMD EPYC, AMD EPYC 9755, Intel Xeon 6975P-C).", "r²SCAN+rVV10 single point in our DFT code, with a search for lower electronic states, 11 runs (93 to 98 atoms): 58 to 179 s each on 16 vCPUs (AMD EPYC, AMD EPYC 9755, Intel Xeon, Intel Xeon 6975P-C, Intel Xeon Platinum 8375C).", "r²SCAN+rVV10 relaxation of a molecule in our DFT code, with the learned potential PET-MAD choosing the steps (5 atoms): 13 s on 8 vCPUs (AMD EPYC).", "r²SCAN+rVV10 single point of a molecule in our DFT code, with a search for lower electronic states (5 atoms): 18 s on 8 vCPUs (AMD EPYC).", "r²SCAN+rVV10 search for saddles and their ends in our DFT code, with the learned potential PET-MAD choosing the steps (98 atoms): 483 s on 16 vCPUs (AMD EPYC).", "rev-vdW-DF2 single point of a molecule in our DFT code, with a search for lower electronic states (5 atoms): 14 s on 8 vCPUs (AMD EPYC).", "RPBE single point of a molecule in our DFT code, with a search for lower electronic states (5 atoms): 7 s on 8 vCPUs (AMD EPYC).", "HSE06-D3(BJ) single point of a molecule in our DFT code, with a search for lower electronic states (5 atoms): 18 s on 8 vCPUs (AMD EPYC).", "ωB97M-V single point of a molecule in our DFT code, with a search for lower electronic states (5 atoms): 40 s on 8 vCPUs (AMD EPYC).", "rev-vdW-DF2 single point in our DFT code, with a search for lower electronic states (93 atoms): 37 s on 16 vCPUs (AMD EPYC).", "RPBE single point in our DFT code, with a search for lower electronic states (93 atoms): 21 s on 16 vCPUs (AMD EPYC).", "HSE06-D3(BJ) single point in our DFT code, with a search for lower electronic states (93 atoms): 12 s on one H200.", "ωB97M-V single point in our DFT code, with a search for lower electronic states (93 atoms): 22 s on one H200.", "rev-vdW-DF2 single points on 3 structures in our DFT code, with a search for lower electronic states (98 atoms): 118 s on 16 vCPUs (AMD EPYC).", "RPBE single points on 3 structures in our DFT code, with a search for lower electronic states (98 atoms): 121 s on 16 vCPUs (Intel Xeon).", "HSE06-D3(BJ) single points on 3 structures in our DFT code, with a search for lower electronic states (98 atoms): 39 s on one H200.", "ωB97M-V single points on 3 structures in our DFT code, with a search for lower electronic states (98 atoms): 65 s on one H200.", "r²SCAN+rVV10 force constants by finite differences in our DFT code, 4 runs (93 to 98 atoms): 448 to 598 s each on 16 vCPUs (AMD EPYC, Intel Xeon).", "r²SCAN+rVV10 force constants by finite differences in our DFT code (5 atoms): 79 s on 8 vCPUs (AMD EPYC)."]}